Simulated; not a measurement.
{"fragment": "Ti(N(CH3)2)2Cl", "formula": "TiC4H12N2Cl", "covered_by": "C*, 12 in the cell, or 8.6 a nm²", "face": "Al₃Ti(110)", "about": "Part of a network of reactions for the thermal atomic layer deposition of Al3Ti on itself. The slab was cut from the crystal at rev-vdW-DF2's lattice (a = 3.833, c = 8.610 Å), and is 8.1 Å thick, with its lowest 57% of atoms held and Al outermost. In rev-vdW-DF2 it had the lowest surface energy of 23 endings of 9 low-index faces that aren't polar, each in its smallest cell, at chemical potentials midway between those of the film's equilibria with its two neighbouring solids. In rev-vdW-DF2's tests of this slab with Cl, CO and an adatom, a finer k-mesh than the energies' moved an energy of adsorption by up to 0.03 eV (1.9%), a wider cell (where the site was the same) by 0.007 eV (0.5%), and more held layers by 0.07 eV (4.5%), where the percentages are of those energies' mean size.", "method": "Plane-wave PAW DFT in our DFT code. rev-vdW-DF2 made the structures and vibrations, from starts that learned potentials proposed, and r²SCAN+rVV10, optB88-vdW and RPBE are single points on those structures. optB88-vdW is close kin to rev-vdW-DF2, so their agreement shows little. RPBE has no dispersion, so it binds large fragments too weakly, to the slab and to each other. A star marks what is adsorbed. Energies are electronic, with no zero-point energy unless they say so. PET-MAD ran with D3 dispersion. The slab is Al66Ti18, with its lowest 48 atoms held, in a cell of 1.40 nm² by 25 Å, with a dipole correction. Its k-mesh is 2×2 shifted for structures and 3×3 shifted for energies, which are extrapolated from a Gaussian smearing of 0.2 eV. Each energy had a search for lower electronic states. rev-vdW-DF2's also tested for a magnet, and the other methods have spin only where it found one. In a bond or a structure the slab's atoms are marked (s) and the layer's (l), and z is from the slab's highest atom under the layer alone. Atoms count as bonded within 1.22 times the sum of their covalent radii plus 0.1 Å, and hollows of different stacking aren't told apart. Wavenumbers are with the slab held still, so by the reduced mass the stretch of a bond to one of its atoms is too low, by up to about half where that atom is much the lighter. The layer is held still too, so the stretch of a heavy atom's bond to one of its light atoms can be several times too low. The layer's copies are spectators, and whatever the equation names is added to them. Every structure has that same count, which stay whole on the slab but are arranged anew, and its energy is taken against the layer alone, as its own search arranged it, which needn't be the lowest way. What is added can squeeze the spectators into the rest of a small cell, which can cost more than on a wide face at this coverage. Only a metal atom that is added, bare or in a complex, may bond to spectators, and not if one of its ligands is their like. Any other bond to one counts as another species, and so as another step. Whether such a layer would form, or last at a process's temperature, isn't tested here.", "the_layer_alone_in_rev-vdW-DF2": {"copies_by_their_bonds": {"C to 4 Al and 1 Ti": 6, "C to 4 Al and 2 Ti": 3, "C to 3 Al and 1 Ti": 2, "C to 3 Al and 2 Ti": 1}, "copies_under_a_slab_atom": 6, "it_rebuilds_the_face": "It moves atoms of the slab by up to about 1.6 Å."}, "known_errors": ["Against 9 binding energies of H, O and small molecules on Ru, Rh and Ir, derived from measurements, the mean absolute error was 0.33 eV (29% of the mean size) in rev-vdW-DF2, 0.49 (43%) in r²SCAN+rVV10, 0.33 (29%) in optB88-vdW and 0.29 (25%) in RPBE. In rev-vdW-DF2, all of them were too strong. RPBE's error is mostly that of NH₃ and two alkanes, which it binds too weakly or not at all. In rev-vdW-DF2, 7 differences between them of over 0.2 eV (0.61 on average) were 25% off, and 100% had the right sign. So rev-vdW-DF2 missed our pass mark (0.2 eV and 25%, with differences under 50% off and 85% right in sign). Trends between faces are barely tested. No measured case had a halogen, a precursor or a large ligand, or was on Mo or a compound.", "In all 26 whole reactions that were checked against tabulated enthalpies (of metal halides, carbonyls and RuO₄), all four methods put the way from the gaseous precursor to the film too far uphill, by a mean 1.6 to 1.9 eV a molecule (47% to 57% of the mean size). Their spread doesn't show this error, and how it's shared among the steps is unknown.", "That check is of clean faces. Among spectators only two values were checked, water's binding among O on Ru and CO's barrier to burning among O on Rh (with 0.44 of a layer, against the measured 0.5), and the mean absolute error was 0.18 eV (20% of the mean size) in rev-vdW-DF2, 0.33 (37%) in r²SCAN+rVV10, 0.18 (21%) in optB88-vdW and 0.27 (30%) in RPBE. These are too few for a pass.", "A lower arrangement may exist. A fragment that is no step's reactant has seldom had such a start.", "Of 161 random states and tops on covered faces, a search twice as long from another seed found one lower by over 0.1 eV for 29 (18%), by 1.12 eV at most, and only a higher one for 25. It found one for 1 of the 2 that had none.", "In 14 random cases with no spin in the narrower cells, VASP's r²SCAN+rVV10 gave the saddles' heights over their two ends within 0.008 eV of this program's on average (1.0% of their mean size), and 0.04 eV at worst."], "search": "The learned potential PET-MAD relaxed 124 starts, and then 96 changes to the lowest. Some were set aside, as two spectators came within bonding distance (44 starts); it broke up (12 starts); one of the slab's atoms left its site (9 starts). Another learned potential relaxed the lowest again. DFT relaxed 3 of the proposed structures.", "reaction": "Ti(solid) + 4 CH4(g) + 2 NH3(g) + HCl(g) → Ti(N(CH3)2)2Cl* + 5.5 H2(g)", "its_energy_eV": {"covered": {"rev-vdW-DF2": -2.13, "r²SCAN+rVV10": -2.33, "optB88-vdW": -2.38, "RPBE": 0.57, "range": "2.95 eV, 159% of their mean size (0.25 eV without RPBE)", "signs": "differ, but only by RPBE's"}, "clean": {"rev-vdW-DF2": -0.56, "r²SCAN+rVV10": -0.36, "optB88-vdW": -0.85, "RPBE": 1.86}}, "rise_from_the_clean_face_eV": {"rev-vdW-DF2": -1.57, "r²SCAN+rVV10": -1.97, "optB88-vdW": -1.53, "RPBE": -1.29, "range": "0.68 eV, 43% of their mean size (0.44 eV without RPBE)", "signs": "agree"}, "in_rev-vdW-DF2": {"bonded": "Ti to 3 Al and 1 Ti; N to 1 Al (×2); Cl to 1 Al; Ti to a spectator's C", "bonded_on_the_clean_face": "Ti to 4 Al and 1 Ti; N to 1 Al (×2)", "bonds_to_the_slab_Å": {"Ti1–Ti(s)": [2.64], "Ti1–Al(s)": [2.75, 2.94, 3.17], "N6–Al(s)": [1.91], "N15–Al(s)": [1.96], "Cl20–Al(s)": [2.33]}, "own_bonds_Å": {"Ti1–N6": 2.19, "C2–N6": 1.47, "N6–C7": 1.48, "Ti1–N15": 2.15, "C11–N15": 1.48, "N15–C16": 1.48, "Ti1–Cl20": 2.56}, "bader_charge_e": -0.83, "bader_charges_e": {"Ti1": 1.48, "C2": 0.29, "N6": -1.37, "C7": 0.3, "C11": 0.28, "N15": -1.34, "C16": 0.3, "Cl20": -0.82}, "work_function_eV": {"the_layer_alone": 4.08, "with_it": 3.56}, "to_the_nearest_spectators_Å": ["Ti1–C(l) 1.99", "Ti1–C(l) 3.03", "H12–C(l) 3.18"], "structure_Å": "Ti1 0.00 0.00 0.31; C2 -2.21 0.82 2.11; H3 -2.59 -0.16 1.76; H4 -1.59 0.66 3.00; H5 -3.09 1.43 2.40; N6 -1.45 1.48 1.04; C7 -1.01 2.82 1.47; H8 -0.39 2.76 2.38; H9 -0.42 3.31 0.68; H10 -1.89 3.45 1.69; C11 1.68 -2.05 1.83; H12 2.51 -1.58 1.29; H13 1.58 -1.53 2.80; H14 1.95 -3.11 2.03; N15 0.42 -1.97 1.05; C16 -0.64 -2.61 1.85; H17 -0.77 -2.09 2.82; H18 -0.41 -3.67 2.06; H19 -1.61 -2.57 1.33; Cl20 1.96 1.30 1.32; Ti(s) 0.29 0.05 -2.31; Al(s) 0.64 -2.66 -0.77; Al(s) 2.13 2.01 -0.88; Al(s) -2.15 1.35 -0.73; C(l) -1.37 -0.69 -0.95; C(l) 1.69 -1.35 -1.82; C(l) 4.65 -1.14 -1.03"}, "doubts": ["Some of these results are doubtful; see the notes after them."], "notes_on_the_results": {"doubts": ["Ti(N(CH3)2)2Cl*, with the layer, moves an atom of the slab by about 1.79 Å, so it doesn't simply lie on the face as that was cut.", "In rev-vdW-DF2 1 of 3 starts of Ti(N(CH3)2)2Cl* didn't stay as they were. The lowest of those moved an atom of the surface by 3.8 Å, 0.54 eV below the given state, which may be short-lived."]}, "run_times": ["a search for a fragment's layers with the learned potential PET-MAD (108 atoms): 3,898 s on 16 vCPUs (AMD EPYC).", "anneals by molecular dynamics, and relaxations with a learned potential, and not DFT (96 atoms): 71 s on one shared H100.", "relaxations with a learned potential, and not DFT, 2 runs (96 to 116 atoms): 2 s each on one shared H100.", "rev-vdW-DF2 relaxation of a slab in our DFT code, 8 runs (96 to 116 atoms): 70 to 330 s each on 16 vCPUs (AMD EPYC, Intel Xeon).", "rev-vdW-DF2 single point on a slab in our DFT code, with a search for lower electronic states, 4 runs (96 to 116 atoms): 21 to 388 s each on 16 vCPUs (AMD EPYC, Intel Xeon).", "a search for a fragment's poses with the learned potential PET-MAD (104 atoms): 744 s on 16 vCPUs (AMD EPYC).", "a search for a fragment's poses among spectators with the learned potential PET-MAD (116 atoms): 1,328 s on 16 vCPUs (AMD EPYC).", "r²SCAN+rVV10 single point on a slab in our DFT code, with a search for lower electronic states, 2 runs (96 to 116 atoms): 136 to 292 s each on 16 vCPUs (AMD EPYC, Intel Xeon).", "optB88-vdW single point on a slab in our DFT code, with a search for lower electronic states, 2 runs (96 to 116 atoms): 63 s each on 16 vCPUs (AMD EPYC, Intel Xeon).", "RPBE single point on a slab in our DFT code, with a search for lower electronic states, 2 runs (96 to 116 atoms): 58 to 84 s each on 16 vCPUs (Intel Xeon).", "rev-vdW-DF2 force constants of an adsorbate by finite differences in our DFT code, 4 runs (116 atoms): 383 to 602 s each on 16 vCPUs (AMD EPYC)."]}